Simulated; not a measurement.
{"formula": "BaFe2(P2O7)F2", "space_group": "Pmmn", "property": "Bader charges", "method": {"name": "r²SCAN+U (U = 2.5 eV on Fe), with Bader's analysis of the density", "program": "our DFT code", "known_error": "In our tests on over 100 crystals, our DFT code's and VASP's mean charges of an element differed by 0.01 e in the median, and by about 0.3 e at most, in perchlorates, where our DFT code's match a calculation with all the electrons."}, "notes": ["Sites are numbered by element in the order of the structure's list, and are given only where an element's atoms differ by 0.05 e or more.", "A Bader charge is not an oxidation state: in a salt it's usually smaller, and in an alloy it also counts how the atoms share the space.", "Our own script averages the atoms' charges, and gives any maximum of the density on a bond between two like atoms of a non-metal or metalloid to those atoms.", "The remaining notes are on the crystal's structure and ground state.", "In our tests on oxides, the gap in r²SCAN with a U missed measured ones by 0.5 eV on average, and was about as often too wide as too narrow.", "r²SCAN+U can choose the wrong magnetic order, or give one to a crystal that really has none."], "values": {"mean_charges_e": {"Ba": 1.73, "Fe": 1.56, "P": 3.88, "O": -1.56, "F": -0.84}, "charges_of_unlike_sites_e": {"O1": -1.61, "O2": -1.54, "O3": -1.56}, "mean_basin_volumes_Å3": {"Ba": 24.4, "Fe": 10.3, "P": 2.8, "O": 15.1, "F": 15.5}}, "structure": {"origin_choice": 2, "cell": {"a": 6.888, "b": 11.848, "c": 4.595}, "sites": [["Ba", "2a", 0.25, 0.25, 0.3913], ["Fe", "4c", 0, 0, 0], ["P", "4e", 0.25, 0.6257, 0.5134], ["O", "2b", 0.25, 0.75, 0.3702], ["O", "4e", 0.25, 0.5476, 0.2521], ["O", "8g", 0.0657, 0.6167, 0.6925], ["F", "4e", 0.25, 0.1135, 0.8688]], "relaxed_in": "r²SCAN+U (U = 2.5 eV on Fe)", "starting_structure": "a measured one from the Crystallography Open Database"}, "ground_state": {"method": "r²SCAN+U", "program": "our DFT code", "energy_above_hull_meV_per_atom": 0, "magnetic_order": "antiferromagnetic"}, "run_times": {"this_property": ["Our DFT code, r²SCAN+U single point with Bader charges (56 atoms, 48 k-points, spin-polarised): 2.5 min on 16 vCPUs (AMD EPYC)."]}}